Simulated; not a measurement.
{"formula": "NaMnAm3Ti3O12", "space_group": "P1", "property": "electric field gradients and quadrupole couplings", "method": {"name": "r²SCAN+U (U = 1.7 eV on Mn and 1.4 eV on Ti)", "program": "dft", "known_error": "In our tests on 74 crystals, none a known magnet or with a U, 83 quadrupole couplings lay typically 10% from the measured ones, but small ones can be far off, and in four salts with nearly degenerate d orbitals Fe's Mössbauer splittings were mostly 1.6 to 3 times too large."}, "notes": ["The gradients are for atoms at rest. Vzz is the tensor's principal value of largest size. A coupling is the size of eQVzz/h, for the isotope's tabulated quadrupole moment Q (Stone, IAEA, INDC(NDS)-0833, 2021). A site's number counts its element's sites in the structure's order.", "Spin–orbit coupling is left out, which can move the gradients at and beside Am. In our tests it moved some heavy elements' by next to nothing, and Bi's in Bi₂Se₃ by over half.", "The gradients are those of the magnetic state, whose order, uneven filling of the orbitals or slight distortion can give a site a gradient or an asymmetry that the structure's symmetry forbids. Where it makes a site's atoms differ, the largest is given. An NQR line leaves out the hyperfine field of that order, which would split it.", "The remaining notes are on the crystal's structure and ground state.", "One compound that might be among its lowest competing phases, Na₅Mn₆Am₁₁Ti₁₀O₄₈ (structure by analogy, space group P1, with 80 atoms in its primitive cell), went uncalculated, so the energy above the hull may be too low.", "Nearly all the compounds of Am from which the hull is built are copies of like elements' compounds, so a missing competing phase is likelier than usual.", "A partly filled 5f shell has several states in r²SCAN, and a calculation can end in one that is up to 0.1 eV per atom above the lowest, with another gap and another ranking of the magnetic orders. In our tests against measurement, r²SCAN bound trivalent americium too weakly, by about 0.8 eV for each Am atom, and tetravalent by 0.4. So it can make americium divalent where it really isn't.", "The ground state's moments on americium are the spins alone, without the orbital moments that spin–orbit coupling brings. In trivalent americium, the usual kind, the orbital moment cancels the spin, so americium may really have no moment.", "r²SCAN puts the filled 5f levels of americium too high and the empty ones too low, so the real gap may be much wider than r²SCAN's, as it was by 1.5 to 2 eV in our tests of three dioxides.", "r²SCAN+U can choose the wrong magnetic order, or give one to a crystal that really has none."], "caution": "Some of these results are doubtful; see the notes after them.", "structure": {"cell": {"a": 5.431, "b": 5.574, "c": 7.819, "alpha": 89.86, "beta": 90.22, "gamma": 90.11}, "sites": [["Na", "1a", 0.009, 0.0072, 0.0062], ["Mn", "1a", 0.5071, 0.9845, 0.2437], ["Am", "1a", 0.007, 0.9356, 0.4932], ["Am", "1a", 0.4945, 0.4334, 0.4948], ["Am", "1a", 0.5101, 0.5323, 0.0051], ["Ti", "1a", 0.0075, 0.4691, 0.7506], ["Ti", "1a", 0.003, 0.4775, 0.2402], ["Ti", "1a", 0.5178, 0.9787, 0.7583], ["O", "1a", 0.0788, 0.4517, 0.9961], ["O", "1a", 0.1914, 0.1957, 0.3058], ["O", "1a", 0.2053, 0.1934, 0.7006], ["O", "1a", 0.2974, 0.6826, 0.713], ["O", "1a", 0.3071, 0.6603, 0.285], ["O", "1a", 0.4322, 0.959, 0.9851], ["O", "1a", 0.5861, 0.0033, 0.512], ["O", "1a", 0.6941, 0.2939, 0.7804], ["O", "1a", 0.6946, 0.3123, 0.2193], ["O", "1a", 0.7972, 0.775, 0.7851], ["O", "1a", 0.8296, 0.7732, 0.2214], ["O", "1a", 0.9295, 0.5026, 0.5059]], "relaxed_in": "r²SCAN+U (U = 1.7 eV on Mn and 1.4 eV on Ti)", "starting_structure": "a guess, made by putting other elements into another crystal's structure, with its cell estimated from like compounds, by learned potentials and a fit to DFT's volumes"}, "values": {"sites": {"Na": {"Vzz_1e21_V_per_m2": -0.94, "asymmetry": 0.61, "Vzz_axis": "at 44° to its shortest bond (to O)", "isotope": "23Na", "quadrupole_coupling_size_MHz": 2.36, "highest_NQR_line_MHz": 1.25}, "Mn": {"Vzz_1e21_V_per_m2": 0.94, "asymmetry": 0.54, "isotope": "55Mn", "quadrupole_coupling_size_MHz": 7.5, "highest_NQR_line_MHz": 2.14}, "Am1": {"Vzz_1e21_V_per_m2": null}, "Am2": {"Vzz_1e21_V_per_m2": null}, "Am3": {"Vzz_1e21_V_per_m2": null}, "Ti1": {"Vzz_1e21_V_per_m2": -1.57, "asymmetry": 0.65, "isotope": "49Ti", "quadrupole_coupling_size_MHz": 9.37, "highest_NQR_line_MHz": 1.92}, "Ti2": {"Vzz_1e21_V_per_m2": 6.27, "asymmetry": 0.44, "isotope": "49Ti", "quadrupole_coupling_size_MHz": 37.4, "highest_NQR_line_MHz": 7.86}, "Ti3": {"Vzz_1e21_V_per_m2": -8.2, "asymmetry": 0.34, "isotope": "49Ti", "quadrupole_coupling_size_MHz": 49.0, "highest_NQR_line_MHz": 10.4}, "O1": {"Vzz_1e21_V_per_m2": -2.33, "asymmetry": 0.44, "isotope": "17O", "quadrupole_coupling_size_MHz": 1.44, "highest_NQR_line_MHz": 0.418}, "O2": {"Vzz_1e21_V_per_m2": -1.67, "asymmetry": 0.54, "isotope": "17O", "quadrupole_coupling_size_MHz": 1.03, "highest_NQR_line_MHz": 0.295}, "O3": {"Vzz_1e21_V_per_m2": -2.18, "asymmetry": 0.77, "isotope": "17O", "quadrupole_coupling_size_MHz": 1.35, "highest_NQR_line_MHz": 0.37}, "O4": {"Vzz_1e21_V_per_m2": -2.71, "asymmetry": 0.36, "isotope": "17O", "quadrupole_coupling_size_MHz": 1.68, "highest_NQR_line_MHz": 0.491}, "O5": {"Vzz_1e21_V_per_m2": -2.32, "asymmetry": 0.6, "isotope": "17O", "quadrupole_coupling_size_MHz": 1.43, "highest_NQR_line_MHz": 0.405}, "O6": {"Vzz_1e21_V_per_m2": -1.97, "asymmetry": 0.36, "isotope": "17O", "quadrupole_coupling_size_MHz": 1.22, "highest_NQR_line_MHz": 0.357}, "O7": {"Vzz_1e21_V_per_m2": -0.172, "asymmetry": 0.94, "isotope": "17O", "quadrupole_coupling_size_MHz": 0.106, "highest_NQR_line_MHz": 0.028}, "O8": {"Vzz_1e21_V_per_m2": 1.97, "asymmetry": 0.24, "isotope": "17O", "quadrupole_coupling_size_MHz": 1.22, "highest_NQR_line_MHz": 0.361}, "O9": {"Vzz_1e21_V_per_m2": -1.14, "asymmetry": 0.75, "isotope": "17O", "quadrupole_coupling_size_MHz": 0.706, "highest_NQR_line_MHz": 0.195}, "O10": {"Vzz_1e21_V_per_m2": -2.66, "asymmetry": 0.24, "isotope": "17O", "quadrupole_coupling_size_MHz": 1.64, "highest_NQR_line_MHz": 0.487}, "O11": {"Vzz_1e21_V_per_m2": -3.0, "asymmetry": 0.6, "isotope": "17O", "quadrupole_coupling_size_MHz": 1.86, "highest_NQR_line_MHz": 0.525}, "O12": {"Vzz_1e21_V_per_m2": -2.08, "asymmetry": 0.62, "isotope": "17O", "quadrupole_coupling_size_MHz": 1.29, "highest_NQR_line_MHz": 0.362}}}, "ground_state": {"method": "r²SCAN+U", "program": "dft", "energy_above_hull_meV_per_atom": 26, "magnetic_order": "antiferromagnetic"}, "notes_on_the_results": {"notes": ["In 10²¹ V/m², Vzz comes out as −35.9 (asymmetry 0.45) at Am1, +17.7 (asymmetry 0.61) at Am2 and +22.5 (asymmetry 0.85) at Am3. That isn't given as a value, since the f shell may be partly filled, and this calculation can't be relied on for which of its orbitals are filled.", "Where the asymmetry is near 1, Vzz's sign and axis say little.", "The remaining notes are on the crystal's structure and ground state.", "The electrons with a U may settle in several states, and this is the lowest that a search found in this cell.", "The ground state's band edges weren't searched for again with spin–orbit coupling, so its gap with that may be too wide."]}, "run_times": {"this_property": ["r²SCAN+U single point with electric field gradients (40 atoms, 210 k-points, spin-polarised): 13 min on 16 vCPUs (Intel Xeon)."]}}